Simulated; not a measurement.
{"material": "amorphous Ta₅₉Al₂₅Hf₁₆ oxide", "family": "amorphous high-κ oxides", "design": {"base": "Ta", "second": "Hf", "second_percent": 16, "third": "Al", "third_percent": 25, "fourth": null, "fourth_percent": 0, "nitrogen": 0}, "nominal_atomic_percent": {"Al": 7.89, "Hf": 5.05, "O": 68.45, "Ta": 18.61}, "method": "One cell of this glass, which learned potentials quenched from the melt and DFT then relaxed. One cell's values scatter about the glass's. Springs kept the hot anions from pairing. So fast a quench leaves more disorder than a real glass has, and the composition may really crystallise or unmix. VASP then calculated the cells in r²SCAN+rVV10 at one k-point, without spin. A cell counts as relaxed if no force is over 0.15 eV/Å. A learned potential proposes how the ions follow a strain or a field, and directions in which it slides are pinned. That can leave one cell's modulus a fifth too high. The moduli are Voigt's averages, an upper bound. Neighbours are counted within 1.32 times the cation's usual distance to its three nearest anions, and their means are over the cations. The mean bond length averages each kind of bond's median. The formation energy is from the elements' crystals and molecules, whose runs had their own cutoff and k-meshes, with no correction. The electrons' responses are plain r²SCAN's. The spectrum is of independent electrons on a finer mesh, with the empty bands raised by HSE06's shift. Tauc's line is fitted where α is 30,000 to 200,000 per cm, and no gap is given where it ends well below the cells' lowest transitions. The index is at 633 nm, from ε∞ in a finite field, with that spectrum's dispersion.", "check_against_measurements": {"summary": "Against measurements on dense films and bulk glasses of oxides and oxynitrides, this method's mean error, and its root-mean-square error in a change, were: density 1% low and 5% (45 cases); Young's modulus 18% low and 21% (29 cases); index 1% high and 3% (34 cases); dielectric constant κ 3% low and 37% (76 cases); Tauc gap 13% low and 23% (31 cases, and 1 with no value). Over amorphous materials of all sorts, they were 1% high and 2% for 50 bond lengths, and 1% high and 13% for 53 coordination numbers. No formation energy or thermal conductivity was compared.", "properties": {"density": {"bar": "met", "least_change_taken_as_resolved": "12%"}, "Young's modulus": {"bar": "missed, with an error in a change of 21% (23% among films), against a bar of 11% and 64% for predicting no change", "least_change_taken_as_resolved": "26%"}, "refractive index": {"bar": "missed, with an error in a change of 4.1% among films, against a bar of 3.5% and 19% for predicting no change", "least_change_taken_as_resolved": "7%"}, "dielectric constant κ": {"bar": "missed, with an error in a change of 37% (45% among films), against a bar of 15% and 90% for predicting no change", "least_change_taken_as_resolved": "57%"}, "Tauc gap": {"bar": "missed, with an error in a change of 23%, against a bar of 9% and 39% for predicting no change", "least_change_taken_as_resolved": "26%"}, "mean bond length": {"bar": "missed, with an error in a change of 2.7% among films, against a bar of 2% and 22% for predicting no change", "least_change_taken_as_resolved": "4%"}, "mean coordination number": {"bar": "missed, with an error in a change of 13% (15% among films), against a bar of 10% and 69% for predicting no change", "least_change_taken_as_resolved": "17%"}}}, "atoms_in_the_cell": {"Al": 8, "Hf": 5, "O": 67, "Ta": 18}, "density_g_per_cm3": 7.255, "youngs_modulus_gpa": 139.581, "mean_coordination": 5.71, "mean_bond_length_angstrom": 1.977, "formation_energy_ev_per_atom": -3.187, "bulk_modulus_gpa": 104.018, "shear_modulus_gpa": 54.68, "failures": [], "structure_from_the_learned_potential": {"cubic_cell_side_angstrom": 10.793, "positions_angstrom": {"Al": [[7.157, 7.715, 4.806], [3.466, 5.995, 1.214], [2.723, 6.522, 8.979], [5.914, 5.551, 9.785], [4.711, 3.487, 1.033], [6.116, 3.058, 7.619], [2.26, 0.324, 9.204], [9.872, 4.361, 0.006]], "Hf": [[0.317, 9.02, 4.072], [7.99, 10.73, 5.083], [1.62, 8.851, 0.318], [7.137, 2.357, 10.253], [8.89, 7.316, 10.731]], "O": [[1.84, 0.119, 7.387], [0.884, 6.055, 6.096], [2.642, 7.009, 10.738], [0.157, 3.204, 10.093], [2.423, 2.058, 9.297], [8.368, 4.037, 3.316], [5.386, 7.278, 5.068], [6.599, 6.67, 7.109], [0.33, 4.625, 3.915], [10.506, 8.489, 0.293], [2.144, 5.885, 2.469], [3.061, 1.634, 4.716], [0.817, 8.846, 6.033], [6.529, 8.899, 3.587], [4.34, 7.27, 2.153], [4.522, 6.068, 8.779], [8.318, 3.71, 0.137], [1.275, 0.082, 4.415], [6.312, 3.046, 1.74], [7.199, 6.838, 9.586], [3.808, 10.07, 3.641], [8.936, 10.656, 1.206], [6.431, 1.447, 8.444], [6.156, 0.051, 5.845], [10.306, 4.157, 7.477], [2.261, 3.056, 6.63], [0.654, 10.77, 10.141], [1.81, 5.032, 8.629], [1.159, 7.426, 8.426], [2.371, 9.289, 9.225], [7.635, 8.398, 1.095], [8.957, 0.541, 6.745], [1.402, 9.489, 2.343], [4.963, 2.325, 10.558], [7.801, 8.76, 6.08], [0.204, 1.819, 7.587], [10.692, 4.441, 1.572], [4.005, 1.51, 1.994], [9.298, 9.677, 3.951], [3.51, 5.375, 5.493], [5.027, 5.232, 0.521], [10.023, 5.827, 9.776], [8.283, 1.985, 4.862], [8.274, 6.517, 4.288], [5.513, 3.196, 4.364], [4.704, 2.033, 6.812], [6.629, 0.513, 0.392], [4.168, 0.15, 9.334], [2.607, 3.951, 3.983], [3.258, 7.287, 7.246], [10.762, 2.29, 5.181], [2.8, 10.57, 0.769], [8.756, 9.043, 9.294], [3.015, 4.046, 1.179], [8.967, 6.194, 1.55], [9.266, 7.076, 7.492], [8.815, 1.258, 9.619], [7.765, 3.273, 6.998], [2.787, 7.666, 4.366], [7.114, 0.721, 3.178], [6.295, 9.423, 8.206], [5.228, 9.74, 1.461], [5.189, 4.359, 6.742], [1.357, 1.938, 2.35], [3.891, 9.724, 6.814], [0.117, 7.049, 3.709], [6.338, 3.974, 9.149]], "Ta": [[4.801, 6.225, 6.762], [9.324, 2.384, 6.561], [9.576, 10.541, 10.28], [7.05, 2.688, 3.443], [3.868, 3.296, 5.475], [2.521, 0.41, 2.774], [5.284, 0.138, 7.465], [4.633, 0.511, 0.372], [9.501, 5.595, 3.217], [1.843, 5.91, 4.443], [10.735, 6.015, 7.777], [1.488, 3.811, 2.362], [1.175, 3.2, 8.59], [1.437, 1.395, 5.889], [7.095, 9.964, 1.855], [7.601, 8.108, 7.92], [4.462, 8.321, 3.617], [2.178, 8.924, 7.292]]}}, "structure_relaxed_by_dft": {"cubic_cell_side_angstrom": 10.756, "positions_angstrom": {"Al": [[7.093, 7.592, 4.986], [3.446, 5.945, 1.183], [2.739, 6.523, 8.91], [5.89, 5.506, 9.759], [4.654, 3.39, 1.051], [6.056, 3.026, 7.618], [2.305, 0.307, 9.169], [9.868, 4.305, 10.729]], "Hf": [[0.211, 9.037, 4.01], [7.923, 10.699, 5.085], [1.638, 8.801, 0.326], [7.111, 2.304, 10.247], [8.893, 7.26, 10.652]], "O": [[1.821, 0.115, 7.361], [0.874, 6.051, 6.037], [2.636, 6.972, 10.665], [0.247, 3.161, 10.109], [2.489, 2.039, 9.221], [8.332, 4.034, 3.282], [5.285, 7.281, 4.971], [6.633, 6.718, 6.857], [0.318, 4.637, 3.891], [10.475, 8.467, 0.253], [2.083, 5.879, 2.396], [3.006, 1.646, 4.688], [0.75, 8.839, 5.967], [6.615, 8.811, 3.646], [4.321, 7.231, 2.08], [4.556, 6.094, 8.715], [8.295, 3.704, 0.078], [1.172, 0.116, 4.393], [6.303, 3.001, 1.703], [7.184, 6.784, 9.474], [3.711, 10.056, 3.715], [9.017, 10.657, 1.248], [6.403, 1.412, 8.439], [6.102, 0.021, 5.819], [10.284, 4.113, 7.473], [2.245, 3.06, 6.618], [0.73, 10.755, 10.16], [1.835, 5.026, 8.573], [1.144, 7.413, 8.381], [2.363, 9.242, 9.192], [7.605, 8.409, 0.971], [8.954, 0.515, 6.716], [1.302, 9.498, 2.328], [4.949, 2.221, 10.543], [7.841, 8.789, 6.087], [0.209, 1.792, 7.591], [10.583, 4.463, 1.574], [3.985, 1.515, 1.993], [9.125, 9.675, 3.758], [3.5, 5.383, 5.459], [4.993, 5.158, 0.511], [10.027, 5.78, 9.74], [8.202, 2.02, 4.901], [8.258, 6.474, 4.361], [5.454, 3.232, 4.325], [4.677, 2.02, 6.787], [6.657, 0.415, 0.464], [4.185, 0.082, 9.37], [2.593, 3.973, 3.954], [3.239, 7.277, 7.198], [10.7, 2.345, 5.184], [2.885, 10.412, 0.87], [8.765, 9.033, 9.227], [2.979, 4.012, 1.182], [8.884, 6.266, 1.569], [9.235, 7.031, 7.464], [8.813, 1.238, 9.593], [7.72, 3.262, 7.053], [2.793, 7.667, 4.246], [7.083, 0.753, 3.197], [6.241, 9.363, 8.187], [5.289, 9.687, 1.744], [5.154, 4.351, 6.736], [1.318, 1.936, 2.341], [3.849, 9.693, 6.809], [0.099, 7.071, 3.662], [6.267, 3.916, 9.152]], "Ta": [[4.79, 6.227, 6.691], [9.275, 2.382, 6.579], [9.611, 10.502, 10.267], [7.013, 2.699, 3.437], [3.833, 3.317, 5.444], [2.469, 0.413, 2.793], [5.232, 0.128, 7.455], [4.681, 0.428, 0.463], [9.452, 5.603, 3.212], [1.868, 5.983, 4.372], [10.719, 5.982, 7.712], [1.425, 3.816, 2.357], [1.215, 3.183, 8.558], [1.398, 1.401, 5.871], [7.267, 9.889, 1.973], [7.602, 8.109, 7.912], [4.563, 8.396, 3.454], [2.111, 8.889, 7.246]]}}, "run_times": ["melt and quench on the learned potential PET-MAD-S 1.6 (with VASP's single points, to correct its pressure), 6 runs (98 to 99 atoms): 6,226 to 9,134 s each on 4 vCPUs (AMD EPYC).", "r²SCAN+rVV10 relaxation in VASP, 6 runs (98 to 99 atoms): 284 to 630 s each on 16 vCPUs (AMD EPYC, Intel Xeon).", "r²SCAN response to a field in VASP, 4 runs (98 to 99 atoms): 953 to 2,181 s each on 16 vCPUs (AMD EPYC, Intel Xeon).", "r²SCAN+rVV10 force constants in VASP, 4 runs (98 to 99 atoms): 556 to 843 s each on 16 vCPUs (AMD EPYC).", "r²SCAN+rVV10 elastic constants in VASP, 6 runs (98 to 99 atoms): 852 to 1,560 s each on 16 vCPUs (AMD EPYC, Intel Xeon).", "HSE06 levels in VASP, 4 runs (98 to 99 atoms): 124 to 283 s each on 16 vCPUs (AMD EPYC, Intel Xeon).", "r²SCAN optical spectrum in VASP, 4 runs (98 to 99 atoms): 366 to 959 s each on 16 vCPUs (AMD EPYC, Intel Xeon)."]}